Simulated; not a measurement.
{"formula": "Ba2ZnS2F2", "space_group": "P-4m2", "property": "lattice thermal conductivity", "of": {"temperature_K": 600}, "method": {"name": "the phonons' Boltzmann equation with three-phonon, four-phonon and isotope scattering, and wave-like tunnelling between branches, on forces from r²SCAN", "program": "The DFT code, phono3py 4.13 and FourPhonon 1.3, with our own scripts for the force constants", "known_error": "In our tests near 300 K, some in PBEsol, crystals that were too anharmonic for this method or had imaginary modes came out at 0.3 to 4 times the measured value."}, "notes": ["The crystal is taken as perfectly ordered, and any mixing of its elements on one kind of site, as in a solid solution, would usually lower the conductivity, and greatly if their masses differ widely.", "Wavevectors q are in the reciprocal axes of the conventional cell.", "The remaining notes are on the crystal's structure and ground state.", "The gap in r²SCAN is typically 20 to 30% too narrow, by our tests."], "caution": "Some of these results are doubtful; see the notes after them.", "values": {"conductivity_W_per_m_K": null}, "structure": {"cell": {"a": 4.097, "c": 9.028}, "sites": [["Ba", "2g", 0, 0.5, 0.3204], ["Zn", "1a", 0, 0, 0], ["S", "2g", 0, 0.5, 0.8559], ["F", "1c", 0.5, 0.5, 0.5], ["F", "1d", 0, 0, 0.5]], "relaxed_in": "r²SCAN", "starting_structure": "a calculated one from the Open Quantum Materials Database"}, "ground_state": {"method": "r²SCAN", "program": "dft", "energy_above_hull_meV_per_atom": 52, "magnetic_order": "none"}, "notes_on_the_results": {"notes": ["The conductivity isn't settled, since in displacements as large as thermal motion's at 600 K the cubic forces are 30.9% of the harmonic ones, and we trust force constants of the lattice at rest only up to 30%. Its phonons' widths are on average 5.4% of their frequencies. The fitted force constants give no imaginary phonon.", "The solution itself came to 1.79 W/(m K), as a mean over directions. That and the figures below may be far off, and count as no values. In our tests, crystals that were too anharmonic mostly came out at 0.4 to 0.9 times their measured conductivities, but CuI at 4 times. The force constants were fitted to the forces in 148 randomly displaced supercells, with Born charges found by perturbation theory with r²SCAN.", "By direction, the solution came to 2.04 W/(m K) in the plane of a and b, and 1.27 along c.", "The heat capacity is 1.88 MJ/(m³ K). In displacements as large as classical thermal motion's, the cubic forces are 31% of the harmonic ones. The strongest bonds set that figure, which says little of a loosely held atom. Over all the modes, most of which carry little heat, the phonons' widths are on average 5.4% of their frequencies. Four-phonon collisions make 11% of the scattering of those that carry the heat.", "Half of the heat is carried by phonons below 49 cm⁻¹, and nine tenths below 135, in a spectrum that reaches 373. Half is carried by free paths of over 10 nm, in modes that hold 1.3% of the heat capacity. Half is carried by phonons that are faster than 2.1 km/s, and half by those that live longer than 4.6 ps. These medians follow whichever modes still carry the heat, so more scattering can raise them.", "By frequency, in steps of 25 cm⁻¹ from zero, the shares of the heat are 19, 31, 20, 9, 9, 3, 1, 1 and 2%, with 5% above 225. By branch, counted from the lowest at each wavevector, the first 6 carry 26, 18, 27, 4, 6 and 3%, and the other 15 together 16%.", "These are the 8 modes with the largest shares of the heat on this mesh of 1,575 wavevectors, each with its number of equivalent wavevectors, its frequency, speed and lifetime, and their joint share: branch 3 at q = (1/15, 0, 0), ×4, 25 cm⁻¹, 4.6 km/s, 28 ps, 4.8%; branch 1 at q = (1/15, 0, 1/7), ×8, 16 cm⁻¹, 2.1 km/s, 66 ps, 4.0%; branch 3 at q = (0, 0, 1/7), ×2, 21 cm⁻¹, 3.9 km/s, 63 ps, 3.8%; branch 1 at q = (1/15, 0, 0), ×4, 12 cm⁻¹, 2.3 km/s, 83 ps, 3.5%; branch 3 at q = (1/15, 0, 1/7), ×8, 35 cm⁻¹, 4.4 km/s, 7.8 ps, 2.1%; branch 3 at q = (1/15, 1/15, 0), ×4, 33 cm⁻¹, 4.2 km/s, 16 ps, 2.0%; branch 1 at q = (1/15, 1/15, 1/7), ×8, 19 cm⁻¹, 2.2 km/s, 31 ps, 1.9%; branch 3 at q = (1/15, 1/15, 1/7), ×8, 41 cm⁻¹, 4.2 km/s, 6.7 ps, 1.4%. The modes nearest Γ also stand for the longer waves that the mesh misses, so their shares, and those of the lowest frequencies, depend on the mesh.", "It would be 12% higher without four-phonon scattering, the same with one isotope of each element, and 2% lower by relaxation times, which treat every collision as resisting the flow. Tunnelling between modes gives 11% of it, or 0.20 W/(m K), which is left out of the shares of the heat above. Our own correction for the longest sound waves, which phono3py's mesh samples poorly, gives 10% of the conductivity. In grains of 100 nm, whose walls scatter every phonon, it is 1.43 W/(m K), or 80% as much. That includes 0.20 W/(m K) of tunnelling, which was calculated again with the walls' scattering added to the modes' widths. Of the heat in those grains, tunnelling aside, half is carried below 61 cm⁻¹ and nine tenths below 188, and the lowest three branches carry 64%. With tunnelling, the conductivity within such a grain is 1.68 W/(m K) along a, 1.68 along b and 0.92 along c. Tunnelling isn't calculated again for the mean values without four-phonon scattering and with one isotope of each element, but is held at 0.20 W/(m K).", "By the fitted force constants, the lowest optical mode at Γ is 80 cm⁻¹, moving the atoms mostly perpendicular to c, with 71% of its kinetic energy on Ba and 22% on Zn; and the lowest mode of the waves that double the cell, at Z, is 43 cm⁻¹, moving the atoms mostly perpendicular to c, with 81% of its kinetic energy on Ba and 11% on F. A mode can be low because its atoms are heavy, so these shares needn't show which atom is held most loosely.", "At 600 K its phonons are strongly damped. Heat then also shifts their frequencies, which is left out, and can change the value by a third or more.", "A separate calculation of its harmonic spectrum, by frozen waves, found no imaginary mode at its own wavevectors."]}, "run_times": {"this_property": ["Drawing of randomly displaced supercells: 1 s on 4 vCPUs (AMD EPYC).", "r²SCAN single point, 152 runs: from 5 s (21 atoms, 6 k-points) to 32 s (35 atoms, 10 k-points) on 4 vCPUs, summing to 30 min.", "r²SCAN DFPT permittivity and Born charges with their ground state (7 atoms, 100 k-points, further k-points of its own for the field's response): 15 s on 4 vCPUs (AMD EPYC).", "phono3py and FourPhonon, phonon Boltzmann transport with three-phonon scattering and randomly sampled four-phonon processes, after a fit of force constants to given forces (7 atoms, 1,575 three-phonon q-points): 2.8 min on 16 vCPUs (Intel Xeon).", "Together these used 2.8 vCPU-hours."]}}